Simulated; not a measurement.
{"formula": "Na2BeB2O5", "space_group": "C2/c", "property": "Seebeck coefficient against doping and temperature", "of": {"carriers": "holes"}, "method": {"name": "Boltzmann equation at a constant relaxation time, on r²SCAN's bands with spin–orbit coupling", "program": "The DFT code and BoltzTraP2 26.3.1", "known_error": "In our only tests with gaps over 1 eV in r²SCAN, on three oxides and TiCoSb, whose gaps reach 2.2 eV, it fell short of all 14 measured coefficients, typically by a third. Our checks add no k-points between the lines that a note describes, so a value can occasionally be off by several times what they show, above all where many bands cross near an edge, as in a supercell."}, "notes": ["Each mass is that of one parabolic band with as many holes and the same conductivity or Seebeck coefficient.", "The values without an axis are for grains of all orientations side by side. In so low a symmetry the axes are the conductivity's principal ones, which are found anew at each doping and temperature.", "While one sign of carrier conducts, the coefficient depends on how the relaxation time changes with energy, and not on its length. The second set of values has scattering in proportion to the density of states, which in doped crystals missed measurements by more, nearly always falling short, and sometimes had the wrong sign.", "Doping only moves the Fermi level in the static crystal's bands, which is crude at 10²¹ per cm³. Phonon drag and polarons are left out, and whether the crystal can be so doped or so heated isn't calculated.", "The remaining notes are on the crystal's structure and ground state.", "The gap in r²SCAN is typically 20 to 30% too narrow, by our tests."], "caution": "Some of these results are doubtful; see the notes after them.", "structure": {"cell": {"a": 5.782, "b": 8.143, "c": 8.868, "beta": 100.28}, "sites": [["Na", "8f", 0.0148, 0.1948, 0.0749], ["Be", "4e", 0, 0.7904, 0.25], ["B", "8f", 0.1652, 0.4928, 0.6768], ["O", "4e", 0, 0.4267, 0.25], ["O", "8f", 0.1559, 0.3277, 0.6588], ["O", "8f", 0.1697, 0.0888, 0.8722]], "relaxed_in": "r²SCAN", "starting_structure": "a measured one from the Crystallography Open Database"}, "values": {"net_doping_per_cm3": [1e+18, 1e+19, 1e+20, 1e+21], "seebeck_coefficient_microvolt_per_K": {"300 K": [792, 593, 395, 200], "600 K": [853, 654, 456, 258], "900 K": [888, 689, 491, 293]}, "seebeck_coefficient_with_scattering_by_density_of_states_microvolt_per_K": {"300 K": [765, 567, 369, 178], "600 K": [838, 639, 441, 244], "900 K": [880, 682, 484, 287]}, "seebeck_coefficient_by_axis_microvolt_per_K": {"best conducting": {"300 K": [781, 583, 385, 190], "600 K": [838, 640, 441, 243], "900 K": [872, 674, 475, 277]}, "second": {"300 K": [824, 626, 427, 228], "600 K": [879, 680, 482, 283], "900 K": [910, 712, 513, 315]}, "third": {"300 K": [776, 577, 379, 187], "600 K": [846, 648, 449, 252], "900 K": [885, 687, 488, 291]}}, "conductivity_over_relaxation_time_1e18_per_ohm_m_s": {"300 K": [0.0034, 0.034, 0.33, 3.1], "600 K": [0.0025, 0.025, 0.24, 2.3], "900 K": [0.002, 0.02, 0.2, 1.9]}, "conductivity_over_relaxation_time_by_axis_1e18_per_ohm_m_s": {"best conducting": {"300 K": [0.006, 0.06, 0.6, 5.5], "600 K": [0.004, 0.04, 0.4, 3.8], "900 K": [0.003, 0.03, 0.3, 2.8]}, "second": {"300 K": [0.0027, 0.027, 0.27, 2.7], "600 K": [0.0024, 0.024, 0.24, 2.4], "900 K": [0.0022, 0.022, 0.22, 2.2]}, "third": {"300 K": [0.0014, 0.014, 0.14, 1.2], "600 K": [0.00094, 0.0094, 0.093, 0.88], "900 K": [0.00074, 0.0074, 0.073, 0.71]}}, "fermi_level_below_the_valence_band_top_eV": {"300 K": [-0.18, -0.13, -0.06, 0.0], "600 K": [-0.42, -0.3, -0.18, -0.06], "900 K": [-0.67, -0.49, -0.31, -0.13]}, "conductivity_mass_in_electron_masses": {"300 K": [8.4, 8.4, 8.4, 9.0], "600 K": [12, 12, 12, 12], "900 K": [14, 14, 14, 15]}, "seebeck_mass_in_electron_masses": {"300 K": [10, 10, 10, 9.6], "600 K": [8.1, 8.1, 8.0, 7.8], "900 K": [7.1, 7.1, 7.0, 6.9]}, "highest_power_factor_over_relaxation_time_1e10_W_per_m_K2_s": {"300 K": 13, "600 K": 16, "900 K": 16}, "doping_at_that_power_factor_per_cm3": {"300 K": 1e+21, "600 K": 1e+21, "900 K": 1e+21}, "seebeck_coefficient_at_that_power_factor_microvolt_per_K": {"300 K": 200, "600 K": 258, "900 K": 293}, "gap_of_these_bands_eV": 5.62}, "ground_state": {"method": "r²SCAN", "program": "dft", "energy_above_hull_meV_per_atom": 0, "magnetic_order": "none"}, "notes_on_the_results": {"notes": ["The holes are so heavy that they may hop rather than move in bands, which the calculation assumes.", "The bands have a gap of 5.62 eV, against a gap of 5.62 eV without spin–orbit coupling.", "Within 0.3 eV of their top, the valence bands have maxima at a point near k = (0.18, 0.08, 0.42) (2 valleys), at Γ (one valley, 0.16 eV lower), at the zone-boundary point k = (0, 0, 0.5) (one valley, 0.20 eV lower) and at a point near k = (0.14, 1, −0.31) (2 valleys, 0.23 eV lower). Here k is in the reciprocal axes of the conventional cell. Valleys with a barrier of under 15 meV between them count as one. Where two bands cross, the interpolation can make the crossing look like a valley.", "The sums count the calculated bands' states within 1.2 eV of the band edges, with BoltzTraP2's limit on the Fermi function's argument (fd._FD_XMAX) set to 60. For the second set, our script finds the mean squared velocity at each energy in bins of 0.005 meV, on up to eight randomly shifted k-meshes.", "BoltzTraP2 interpolated the bands from 505 k-points that symmetry leaves distinct, and misses further points near the edges by about 1 meV. The crystal's lattice planes lie up to 8.7 Å apart, so each k-point near a band edge was put on a line of 12 across the zone, at right angles to those planes. As a check, the sums were repeated with lines of half as many, and with a Fourier series that is smoother from one line to the next, each time with other random shifts. That changes the given tables of Seebeck coefficients and conductivities by 2% or less, with a coefficient's size taken as at least 86 μV/K and at most 500.", "The highest power factor is sought among the dopings of 10¹⁷ to 10²¹ per cm³ that give the coefficient the carriers' own sign, and leave the Fermi level within 0.5 eV of the gap. At 300, 600 and 900 K it is still rising at one of those limits."]}, "run_times": {"this_property": ["r²SCAN+SOC single point with band energies, 3 runs (20 atoms, 42 k-points): from 18 s (bands at 35 k-points) to 27 s (bands at 102 k-points) on 16 vCPUs (Intel Xeon), summing to 70 s.", "r²SCAN+SOC single point with band energies, 2 runs (20 atoms, 42 k-points): 49 s (bands at 174 k-points) and 89 s (bands at 175 k-points) on 16 vCPUs (Intel Xeon).", "BoltzTraP2, band interpolation and Boltzmann transport, 3 runs (20 atoms, 12 bands): from 23 s to 29 s (both of those: 505 irreducible k-points) on 4 vCPUs (AMD EPYC), summing to 76 s.", "BoltzTraP2, band interpolation and search for valleys (20 atoms, 12 bands, 162 irreducible k-points): 3 s on 4 vCPUs (Intel Xeon).", "Together these used 61 vCPU-minutes."]}}